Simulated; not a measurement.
{"formula": "C18H30CoN8O10", "space_group": "P-1", "property": "Bader charges", "method": {"name": "r²SCAN+rVV10, with Bader's analysis of the density", "program": "our DFT code", "known_error": "In our tests on over 100 crystals, our DFT code's and VASP's mean charges of an element differed by 0.01 e in the median, and by about 0.3 e at most, in perchlorates, where our DFT code's match a calculation with all the electrons."}, "notes": ["Sites are numbered by element in the order of the structure's list, and are given only where an element's atoms differ by 0.05 e or more.", "A Bader charge is not an oxidation state: in a salt it's usually smaller, and in an alloy it also counts how the atoms share the space.", "Our own script averages the atoms' charges, and gives any maximum of the density on a bond between two like atoms of a non-metal or metalloid to those atoms.", "The remaining notes are on the crystal's structure and ground state.", "Without a U, the gap in r²SCAN+rVV10 of a compound with moments on an open d shell can be several times too narrow.", "r²SCAN+rVV10 can choose the wrong magnetic order, or give one to a crystal that really has none."], "caution": "The crystal's structure or ground state is in some doubt; see the notes after the results.", "structure": {"cell": {"a": 7.74, "b": 8.722, "c": 9.939, "alpha": 66.25, "beta": 70.4, "gamma": 81.76}, "sites": [["Co", "1a", 0, 0, 0], ["C", "2i", 0.0661, 0.3901, 0.169], ["C", "2i", 0.1042, 0.5347, 0.7881], ["C", "2i", 0.1092, 0.3614, 0.8286], ["C", "2i", 0.2021, 0.6607, 0.0494], ["C", "2i", 0.2045, 0.968, 0.3927], ["C", "2i", 0.2209, 0.4891, 0.0888], ["C", "2i", 0.2547, 0.3963, 0.4473], ["C", "2i", 0.2696, 0.6344, 0.7097], ["C", "2i", 0.4044, 0.9663, 0.3037], ["O", "2i", 0.1222, 0.2973, 0.5215], ["O", "2i", 0.1345, 0.0168, 0.7737], ["O", "2i", 0.252, 0.0296, 0.0195], ["O", "2i", 0.4515, 0.8782, 0.2213], ["O", "2i", 0.4851, 0.9485, 0.6868], ["N", "2i", 0.0389, 0.7347, 0.0897], ["N", "2i", 0.2371, 0.5614, 0.4054], ["N", "2i", 0.4276, 0.3305, 0.4073], ["N", "2i", 0.4267, 0.5669, 0.6682], ["H", "2i", 0.0749, 0.2565, 0.1952], ["H", "2i", 0.1245, 0.1206, 0.6866], ["H", "2i", 0.1084, 0.6109, 0.4335], ["H", "2i", 0.1218, 0.0017, 0.3149], ["H", "2i", 0.1623, 0.8419, 0.476], ["H", "2i", 0.1754, 0.054, 0.4523], ["H", "2i", 0.2389, 0.299, 0.7964], ["H", "2i", 0.2686, 0.9891, 0.7482], ["H", "2i", 0.2541, 0.7678, 0.6883], ["H", "2i", 0.3038, 0.9536, 0.1007], ["H", "2i", 0.3185, 0.7438, 0.9818], ["H", "2i", 0.3545, 0.4341, 0.0527], ["H", "2i", 0.3464, 0.6381, 0.3408], ["H", "2i", 0.359, 0.0678, 0.9239], ["H", "2i", 0.44, 0.21, 0.4106]], "relaxed_in": "r²SCAN+rVV10", "starting_structure": "a measured one from the Crystallography Open Database"}, "values": {"mean_charges_e": {"Co": 1.43, "C": 0.6, "O": -1.28, "N": -1.08, "H": 0.31}, "charges_of_unlike_sites_e": {"C1": -0.02, "C2": 0.01, "C3": 0.57, "C4": 0.52, "C5": -0.07, "C6": -0.01, "C7": 2.02, "C8": 0.66, "C9": 1.69, "N1": -1.34, "N2": -1.35, "N3": -0.85, "N4": -0.78, "H1": 0.09, "H2": 0.63, "H3": 0.51, "H4": 0.05, "H5": 0.05, "H6": 0.06, "H7": 0.11, "H8": 0.64, "H9": 0.08, "H10": 0.63, "H11": 0.08, "H12": 0.06, "H13": 0.5, "H14": 0.64, "H15": 0.5}, "mean_basin_volumes_Å3": {"Co": 9.3, "C": 8.6, "O": 16.5, "N": 14.4, "H": 4.2}}, "ground_state": {"method": "r²SCAN+rVV10", "program": "our DFT code", "energy_above_hull_meV_per_atom": 156, "magnetic_order": "ferromagnetic", "kind_of_order_is_decided_in_this_method": false}, "notes_on_the_results": {"notes": ["The remaining notes are on the crystal's structure and ground state.", "Its volume ends 5% smaller than in the measured structure from which it began. The calculation leaves out thermal and zero-point expansion.", "The magnetic order is undecided, since the lowest states are too close to rank with confidence. The spins lie 7.7 Å or more apart and hardly couple, so they would be paramagnetic at all but the lowest temperatures."]}, "run_times": {"this_property": ["Our DFT code, r²SCAN+rVV10 single point with Bader charges (67 atoms, 72 k-points, spin-polarised): 2.5 min on 16 vCPUs (AMD EPYC)."]}}